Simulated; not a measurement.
{"formula": "Fe3RhIr2", "space_group": "Cmmm", "property": "magnetocrystalline anisotropy and orbital moments", "method": {"name": "r²SCAN with spin–orbit coupling, in the projected form, by second variation, summed by tetrahedra", "program": "dft", "known_error": "On 20 ferromagnetic metals in our tests, given their measured structures and orders, it had the measured easy direction for 16 and the anisotropy constant within a factor of two for 10, but another order can reverse its sign. r²SCAN has no unique form for spins that can tilt. On 60 random magnets with small cells, in the DFT code but with smearing, older PAW data and coarser k-meshes, the spin–orbit part in its multicollinear form, which we trust less, differed from the projected form's by a median of 21%, and had the other sign for 6. In the projected form, second variation came within 10% of self-consistent runs for 56 of the 58 of those that had both."}, "notes": ["These values belong to the calculated collinear order, which may well not be the real one, and another order would have others.", "With so heavy an element, second variation can be a third off a self-consistent result.", "The anisotropy is for 0 K, and includes the dipolar energy. We haven't tested the orbital moments against measurements.", "The remaining notes are on the crystal's structure and ground state.", "r²SCAN puts the magnetic metals Cr, Fe and Co too low in energy beside many of their compounds, so one that has been made can seem unstable, most of all where that element is among its competing phases.", "r²SCAN can give a metal moments that are too large, or that the real one lacks, and can choose the wrong order."], "caution": "The crystal's structure or ground state is in some doubt; see the notes after the results.", "structure": {"cell": {"a": 4.219, "b": 12.652, "c": 2.994}, "sites": [["Fe", "2a", 0, 0, 0], ["Fe", "4i", 0, 0.3335, 0], ["Rh", "2c", 0.5, 0, 0.5], ["Ir", "4j", 0, 0.1662, 0.5]], "relaxed_in": "r²SCAN", "starting_structure": "a calculated one from the Alexandria database"}, "values": {"anisotropy_constant_MJ_per_m3": 1.54, "anisotropy_energy_meV_per_magnetic_atom": 0.26, "easy_axis": "c", "hard_axis": "b", "direction_is_clear_of_the_k_point_error": true, "orbital_moments_μB": {"spins along c": {"Fe1": 0.073, "Fe2": 0.082}, "spins along a": {"Fe1": 0.083, "Fe2": 0.077}}}, "ground_state": {"method": "r²SCAN", "program": "dft", "energy_above_hull_meV_per_atom": 4, "magnetic_order": "antiferromagnetic"}, "notes_on_the_results": {"notes": ["In the calculated order, spins are opposed in all of the Fe1–Fe2 pairs at 2.98 Å and in all of the Fe2–Fe2 pairs at 2.99 Å. An element's sites are numbered as they come in the structure. The real crystal's pattern can be another.", "Spin–orbit coupling is added to the collinear state by second variation. In r²SCAN the spin moments within atomic spheres are Fe1 ±3.39, Fe2 ±3.37 μB.", "The easiest direction is c. Spins along a cost 0.256 meV per magnetic atom more, and along b, the hardest, 0.641. The barrier between the first two is K = 1.54 MJ/m³, to within about 0.03 from the k-points and how they are summed.", "In meV per magnetic atom, the energy along a less that along c is made of +0.251 from spin–orbit coupling in second variation with smearing, +0.004 from removing the smearing and +0.001 from the dipolar fields between the atoms (without a sample's shape). Half the change in each element's spin–orbit energy is Fe +0.001, Rh −0.080, Ir +0.321. That splits what two elements cause together equally between them, and would add up to the first part if second order were exact.", "Orbital moments are means over a site's atoms, projected on orthogonalised (Löwdin) atomic orbitals, in second variation, and positive where parallel to the atom's spin.", "The dipolar part is summed over the spin density of the run without spin–orbit coupling. It leaves out each atom's field on itself, taking an atom to be all the points that lie nearest to it.", "In its projected form, r²SCAN sees the spin density only along the direction that is being tested, so a tilt of the spins away from that direction has no exchange field.", "The finest k-mesh has 6,561 points. The directions' energies are summed on it by tetrahedra, which have no smearing but converge more slowly with the k-mesh. The density, the spin and orbital moments and the elements' shares have a Gaussian smearing of 0.1 eV. The PAW data and the cutoff, of 627 eV, are the defaults of the DFT code.", "The remaining notes are on the crystal's structure and ground state.", "The crystal's relaxation moved far from the starting structure."]}, "run_times": {"this_property": ["r²SCAN single point (12 atoms, 243 k-points, spin-polarised): 19 s on 8 vCPUs (Intel Xeon).", "NumPy and SciPy, dipolar sum over the spin density: 5 s on 8 vCPUs (Intel Xeon).", "r²SCAN single point with force-theorem magnetic anisotropy, continued from the converged state, 2 runs (12 atoms, 243 k-points, spin-polarised): 3.9 min (1,944-point k-mesh for the non-self-consistent bands) and 9.6 min (6,561-point k-mesh for the non-self-consistent bands) on 8 vCPUs (Intel Xeon).", "Together these used 1.9 vCPU-hours."]}}